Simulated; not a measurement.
{"formula": "BaSrZnAl", "space_group": "R3m", "property": "one free layer's structure and bands, and the energy to peel it off the crystal", "method": {"name": "r²SCAN+rVV10", "program": "dft", "known_error": "Layers with moments or a Hubbard U are all but untested against measurement, and in our tests of r²SCAN+rVV10 on others its exfoliation energies lay within the wide scatter of measurements for three crystals and 35% under the one measurement for a fourth, and of gapless layers only graphene has been compared, whose work function it put 0.3 eV too low."}, "notes": ["The layer is polar, so its work functions are for its lower face and then its upper one, by the heights in its structure.", "The layer's values leave out spin–orbit coupling.", "The free layer keeps the order of spins that it has within the crystal, and no other was tried.", "r²SCAN can give a metal moments that the real one lacks, so the layer's may be false, and so may the bands that it has with them.", "The layer was relaxed with about 14 Å of vacuum between its images, keeping its symmetry, and wasn't tested for distortions or unstable vibrations. Its cell is converged to about 0.3% by its stress, with any steps made between relaxations in fixed cells.", "The space group and the ground state are the bulk crystal's, as are the sizes of the errors in the later notes, though their warnings about the method hold for the layer too.", "The remaining notes are on the crystal's structure and ground state.", "r²SCAN+rVV10 can give a metal moments that are too large, or that the real one lacks, and can choose the wrong order."], "caution": "Some of these results are doubtful; see the notes after them.", "values": {"exfoliation_energy_meV_per_Å2": 35.7, "exfoliation_energy_meV_per_atom": 158, "layer_band_gap_eV": 0.0, "layer_states_at_fermi_level_per_eV_per_atom": 0.67, "layer_work_function_eV": [2.55, 2.58], "layer_step_in_vacuum_level_eV": 0.03, "layer_magnetic_order": "ferromagnetic", "layer_net_moment_μB_per_formula_unit": 0.65, "layer_thickness_between_outermost_nuclei_Å": 4.25, "layer_strain_when_freed_percent": 1.3, "layer_spacing_in_the_crystal_Å": 8.43, "shortest_contact_between_layers_Å": 4.75}, "structure": {"free_layer": {"layer_group_in_its_standard_setting": "p3m1", "cell": {"a": 4.586, "b": 4.586, "gamma": 120.0}, "columns": ["element", "x", "y", "height_Å"], "atoms": [["Ba", 0.0, 0.0, -2.124], ["Sr", 0.0, 0.0, 2.124], ["Zn", 0.3333, 0.6667, 0.157], ["Al", 0.6667, 0.3333, 0.121]], "relaxed_in": "r²SCAN+rVV10"}, "bulk_crystal": {"cell": {"a": 4.528, "c": 25.295}, "sites": [["Ba", "3a", 0, 0, 0], ["Sr", "3a", 0, 0, 0.1765], ["Zn", "3a", 0, 0, 0.427], ["Al", "3a", 0, 0, 0.7592]], "relaxed_in": "r²SCAN+rVV10", "starting_structure": "a calculated one from the Alexandria database"}}, "ground_state": {"method": "r²SCAN+rVV10", "program": "dft", "energy_above_hull_meV_per_atom": 29, "magnetic_order": "ferromagnetic", "kind_of_order_is_decided_in_this_method": false}, "notes_on_the_results": {"notes": ["Those differ slightly, which adds to the error of any difference between the runs, and can by itself fail a check.", "The shortest contact between the crystal's layers is Ba–Sr, which may be partly a chemical bond, unlike those in the van der Waals crystals of our tests.", "The remaining notes are on the crystal's structure and ground state.", "The magnetic order is undecided, since no order with opposed spins was tried."]}, "run_times": {"this_property": ["r²SCAN+rVV10 single point, 5 runs (4 atoms, 1,152 k-points, spin-polarised): 37 to 74 s each on 16 vCPUs (AMD EPYC), summing to 4.1 min.", "r²SCAN+rVV10 single point, 2 runs (4 atoms, 144 k-points, spin-polarised, cell with vacuum): 4.8 to 7.0 min each on 4 vCPUs (AMD EPYC).", "r²SCAN+rVV10 relaxation in a fixed cell, 3 runs (4 atoms, 144 k-points, spin-polarised, cell with vacuum): from 40 s (3 steps) to 3.0 min (5 steps) on 16 vCPUs (AMD EPYC), summing to 4.7 min.", "r²SCAN+rVV10 single point with band energies (4 atoms, 144 k-points, bands at 95 k-points, spin-polarised, cell with vacuum): 2.9 min on 16 vCPUs (AMD EPYC).", "Together these used 3.9 vCPU-hours."]}}